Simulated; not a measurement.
{"formula": "Sc3NiCu2Al3", "space_group": "P-62m", "property": "optical response and colour of a metal", "method": {"name": "r²SCAN", "program": "dft", "known_error": "In our tests on 21 metals, its reflectance near 633 nm missed the measured one by 4 percentage points in the median, but by 19 to 28 in copper, TiN and AuAl₂, and in an earlier test by 38 in VN."}, "notes": ["The spectrum is that of independent particles, without local fields or spin–orbit coupling. The free electrons' damping isn't calculated, but taken as 0.1 eV. The transitions between bands are smeared by 0.1 eV, and their lifetimes, which would smooth peaks and dips, are left out.", "A reflectance is a flat surface's at normal incidence, and the colour is that of its mirror reflection in daylight. They and ε are means over polarisations. The film is free-standing and has that mean ε, and the sunlight is AM1.5G. The sphere is far smaller than the wavelength, and a value for a range is a mean over photon energy.", "r²SCAN puts the filled d bands of Cu too high, so any transitions from them begin too low, in a true metal by some tenths of an eV.", "The lowest plasmon is taken as the first energy at which ε₁ rises through zero with an ε₂ under 2, or under 5 if that zero is sharp. The strongest peak of energy loss can lie far higher. Over 8 eV ε₁ often grazes zero, so the plasmon can be many eV wide, and another zero could have counted. Its energy hasn't been tested against measurement."], "structure": {"cell": {"a": 6.943, "c": 3.498}, "sites": [["Sc", "3f", 0.4089, 0, 0], ["Ni", "1a", 0, 0, 0], ["Cu", "2d", "1/3", "2/3", 0.5], ["Al", "3g", 0.7531, 0, 0.5]], "relaxed_in": "r²SCAN", "starting_structure": "a calculated one from the Open Quantum Materials Database"}, "values": {"unscreened_plasma_energy_of_free_electrons_eV": 3.99, "least_unscreened_plasma_energy_over_polarisations_eV": 2.99, "polarisation_of_plasmon_and_onset": "along c", "lowest_plasmon_eV": 14.87, "interband_onset_eV": null, "reflectance_percent": {"450 nm": 53, "550 nm": 57, "633 nm": 55, "650 nm": 55}, "permittivity_at_633_nm": {"ε1": -0.42, "ε2": 22}, "interband_ε2": {"0.5 eV": 27, "0.75 eV": 50, "1 eV": 27, "1.25 eV": 30, "1.5 eV": 28, "2 eV": 22, "3 eV": 11, "5 eV": 8.1}, "plasmonic_quality_−ε1/ε2_at_633_nm": 0.02, "colour_CIELAB": {"L*": 80, "a*": 1, "b*": 3, "C*": 3}, "sunlight_absorbed_by_an_opaque_piece_percent": 42, "daylight_through_a_10_nm_film_percent": 24, "width_of_hyperbolic_range_eV": 0.0, "absorption_of_a_small_sphere_in_water_um2_per_um3": {"400 to 700 nm": 17, "700 to 1350 nm": 5.3}, "mean_interband_ε2_from_800_to_2500_nm": 34}, "ground_state": {"method": "r²SCAN", "program": "dft", "energy_above_hull_meV_per_atom": 0, "magnetic_order": "none"}, "notes_on_the_results": {"notes": ["The free electrons' plasma energy is 3.99 eV (3.0 across c and 5.5 along c). The plasmon is given for light polarised along c, where the crystal conducts best. That polarisation's ε₁ first rises through zero at 1.31 eV, but with an ε₂ of 22 that is too damped to count as a plasmon. The lowest zero that is sharp, or has little loss, is the plasmon at 14.87 eV.", "Up to 8 eV, the mean ε₂ of the transitions between bands has local peaks of 51 at 0.8 eV and 10 at 4.3 eV. For light polarised along c, the ε₂ of the transitions between bands is already over 1 at 0.3 eV, the lowest energy that is looked at, so no onset is given. A clear window, in which it stays under 1 just above the plasmon, is looked for only where the plasmon lies under 5 eV.", "At 633 nm, depending on the polarisation, it reflects 56% across c and 54% along c, a contrast of 2 points.", "The absorption of a small sphere of it in water has no strong, clear peak between 0.5 and 5 eV, but rises to 65 μm² per μm³ by 5 eV. The sphere's plasmon needs ε₁ near −3.5 and a small ε₂.", "From 3.54 eV to 4.26 eV, ε₁ is negative for one polarisation and positive for another, and that is the widest of several such stretches. But to count as hyperbolic it has to be larger in size than ε₂ in both, and no such range is 0.05 eV wide. Within that stretch it comes nearest at 3.92 eV, where ε is 1.5 + 8.4i across c and −1.6 + 8.8i along c."]}, "run_times": {"this_property": ["r²SCAN single point with independent-particle optics (9 atoms, 637 k-points, 65 empty bands, k·p interpolation between the k-points): 47 min on 4 vCPUs (AMD EPYC)."]}}